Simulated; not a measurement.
{"fragment": "Sc(CH3)Cp2", "formula": "ScC11H13", "abbreviations": {"Cp": "cyclopentadienyl, C5H5"}, "face": "Al₃Sc(111)", "about": "Part of a network of reactions for the thermal atomic layer deposition of Al3Sc on itself. The slab was cut from the crystal at rev-vdW-DF2's lattice (a = 4.094 Å), and is 7.3 Å thick, with its lowest 50% of atoms held and Al and Sc outermost. In rev-vdW-DF2 it had the lowest surface energy of 9 endings of 5 low-index faces that aren't polar, each in its smallest cell, at chemical potentials midway between those of the film's equilibria with its two neighbouring solids. In rev-vdW-DF2's tests of this slab with Cl, CO and an adatom, a finer k-mesh than the energies' moved an energy of adsorption by up to 0.03 eV (2.3%), a wider cell (where the site was the same) by 0.04 eV (2.8%), and more held layers by 0.11 eV (7.6%), where the percentages are of those energies' mean size.", "method": "Plane-wave PAW DFT. rev-vdW-DF2 made the structures and vibrations, from starts that learned potentials proposed, and r²SCAN+rVV10, optB88-vdW and RPBE are single points on those structures. optB88-vdW is close kin to rev-vdW-DF2, so their agreement shows little, and RPBE has no dispersion, so it binds large fragments too weakly. A star marks what is adsorbed. Each fragment is alone in its cell on a clean face, where a film that grows is crowded and rough. Energies are electronic, with no zero-point energy unless they say so. The slab is Al84Sc28, with its lowest 56 atoms held, in a cell of 2.03 nm² by 27.5 Å, with a dipole correction. Its k-mesh is 2×2 shifted for structures and 2×2 shifted for energies, which are extrapolated from a Gaussian smearing of 0.2 eV. Each energy had a search for lower electronic states. rev-vdW-DF2's also tested for a magnet, and the other methods have spin only where it found one. Free molecules and solids were relaxed in rev-vdW-DF2 too, in cells and meshes of their own, and each method has one cutoff for them and the slab. Atoms count as bonded within 1.22 times the sum of their covalent radii plus 0.1 Å, and hollows of different stacking aren't told apart. Wavenumbers are with the slab held still, so by the reduced mass the stretch of a bond to one of its atoms is too low, by up to about half where that atom is much the lighter.", "search": "The learned potential PET-MAD relaxed 112 starts, which were made by docking it at random sites. It then tried 96 changes to the lowest. Another learned potential relaxed 144 more starts. DFT relaxed 5 of the proposed structures. Its state came from none of those searches' starts, but from a second search or a saddle's descent.", "known_errors": ["Against 9 binding energies of H, O and small molecules on Ru, Rh and Ir, derived from measurements, the mean absolute error was 0.33 eV (29% of the mean size) in rev-vdW-DF2, 0.49 (43%) in r²SCAN+rVV10, 0.33 (29%) in optB88-vdW and 0.29 (25%) in RPBE. In rev-vdW-DF2, all of them were too strong. RPBE's error is mostly that of NH₃ and two alkanes, which it binds too weakly or not at all. In rev-vdW-DF2, 7 differences between them of over 0.2 eV (0.61 on average) were 25% off, and 100% had the right sign. So rev-vdW-DF2 missed our pass mark (0.2 eV and 25%, with differences under 50% off and 85% right in sign). Trends between faces are barely tested. No measured case had a halogen, a precursor or a large ligand, or was on Mo or a compound.", "In all 26 whole reactions that were checked against tabulated enthalpies (of metal halides, carbonyls and RuO₄), all four methods put the way from the gaseous precursor to the film too far uphill, by a mean 1.6 to 1.9 eV a molecule (47% to 57% of the mean size). Their spread doesn't show this error, and how it's shared among the steps is unknown.", "A random 75 early fragments were searched again, about three times as hard and from another seed. In rev-vdW-DF2 that found a state over 0.1 eV lower (3% of a mean formation energy) in 6 of them, by at most 0.8 eV. The larger ones among them had had about 50 to 65 starts on PET-MAD, where later ones have 112."], "first_starts_that_became_something_else_on_PET-MAD": {"ScCp2* + CH3*": 36, "Sc(cyclo[CH(CH3)CHCHCHCH])(Cp)*": 2, "Sc([CH]1[CH][CH][CH]([CH]2[CH][CH][CH][CH]2)[CH]1)(CH3)*": 2, "Sc(cyclo[CCHCHCHCH])(CH3)(Cp)* + H*": 1}, "formation_energy_eV": {"reaction": "Sc(solid) + 11 CH4(g) → Sc(CH3)Cp2* + 15.5 H2(g)", "rev-vdW-DF2": 8.47, "r²SCAN+rVV10": 9.76, "optB88-vdW": 8.33, "RPBE": 11.83, "range": "3.50 eV, 36% of their mean size (1.43 eV without RPBE)", "signs": "agree"}, "in_rev-vdW-DF2": {"bonded": "Sc to 3 Al and 1 Sc; C to 1 Al and 1 Sc; H to 1 Sc; C to 1 Sc (×5)", "bonds_to_the_slab_Å": {"Sc1–Al(s)": [2.75, 2.83, 2.93], "Sc1–Sc(s)": [3.68], "C2–Al(s)": [2.21], "C2–Sc(s)": [2.65], "H4–Sc(s)": [2.23], "C16–Sc(s)": [2.54], "C18–Sc(s)": [2.54], "C20–Sc(s)": [2.54], "C22–Sc(s)": [2.54], "C24–Sc(s)": [2.56]}, "own_bonds_Å": {"Sc1–C2": 2.63, "Sc1–H5": 2.11, "Sc1–C6": 2.48, "Sc1–C8": 2.48, "C6–C8": 1.42, "Sc1–C10": 2.45, "C8–C10": 1.42, "Sc1–C12": 2.46, "C10–C12": 1.43, "Sc1–C14": 2.49, "C6–C14": 1.42, "C12–C14": 1.41, "Sc1–C16": 2.81, "Sc1–H17": 2.26, "C16–C18": 1.43, "C18–C20": 1.42, "C20–C22": 1.43, "C16–C24": 1.43, "C22–C24": 1.42}, "bader_charge_e": -0.7, "bader_charges_e": {"Sc1": 1.43, "C2": -0.72, "C6": -0.2, "C8": -0.14, "C10": -0.16, "C12": -0.16, "C14": -0.14, "C16": -0.22, "C18": -0.14, "C20": -0.16, "C22": -0.16, "C24": -0.15}, "work_function_eV": {"clean": 4.43, "with_it": 3.88}, "d_band_centre_of_the_bonded_atoms_when_clean_eV": 1.96, "largest_move_of_a_slab_atom_Å": 0.68, "wavenumbers_cm-1": "46 60 66 72 91 104 108 121 173 202 205 237 249 256 287 290 297 342 353 584 588 599 600 610 742 746 763 769 772 783 808 813 815 826 828 862 867 877 928 971 985 1000 1008 1033 1045 1048 1051 1108 1114 1231 1232 1277 1338 1345 1349 1354 1368 1401 1403 1410 1414 1415 2649 2755 2928 2946 3006 3104 3115 3120 3122 3130 3132 3137 3139", "poses_and_their_eV_above_it_on_the_structures_mesh": [["Sc to 3 Al and 1 Sc; C to 1 Al and 1 Sc; H to 1 Sc; C to 1 Sc (×5)", 0.0], ["Sc to 1 Al and 1 Sc; C to 1 Sc; H to 1 Sc (×2)", 0.44]], "structure_Å": "Sc1 0.00 0.00 2.07; C2 -1.91 1.81 1.88; H3 -1.76 2.84 2.23; H4 -3.02 1.67 1.95; H5 -1.59 1.19 2.77; C6 0.41 -2.33 2.83; H7 0.65 -3.23 2.24; C8 -0.89 -1.97 3.28; H9 -1.82 -2.43 2.97; C10 -0.74 -0.92 4.22; H11 -1.54 -0.44 4.77; C12 0.65 -0.64 4.35; H13 1.10 0.11 5.01; C14 1.36 -1.51 3.50; H15 2.44 -1.57 3.37; C16 1.29 2.36 2.89; H17 0.47 1.80 3.35; C18 1.23 3.78 2.72; H19 0.35 4.40 2.82; C20 2.56 4.24 2.54; H21 2.87 5.28 2.49; C22 3.43 3.11 2.58; H23 4.52 3.14 2.56; C24 2.65 1.95 2.82; H25 3.03 0.95 2.97; Sc(s) 0.89 -2.82 -0.11; Al(s) 1.53 -0.03 -0.21; Al(s) -1.35 -1.06 -0.19; Al(s) -0.76 1.92 0.00; Sc(s) -3.42 0.95 -0.12; Sc(s) 2.00 2.83 0.50"}, "doubts": ["Some of these results are doubtful; see the notes after them."], "notes_on_the_results": {"doubts": ["It has a ring that lies on the slab, and holds its Sc by only one carbon, so it's well on the way to splitting.", "In DFT 2 of its 5 starts didn't stay whole, and the lowest of those became ScCp2* + CH3*, so this minimum may be a high and short-lived one, whose energy is no guide to how strongly the face binds it."]}, "run_times": ["a search for a fragment's poses with the learned potential PET-MAD (137 atoms): 1,479 s on 16 vCPUs (AMD EPYC).", "relaxations with a learned potential, and not DFT (137 atoms): 29 s on one shared H100.", "rev-vdW-DF2 relaxation of a slab, 6 runs (112 to 137 atoms): 53 to 1,185 s each on 16 vCPUs (AMD EPYC, Intel Xeon).", "rev-vdW-DF2 single point on a slab, with a search for lower electronic states, 3 runs (112 to 137 atoms): 47 to 526 s each on 16 vCPUs (AMD EPYC, Intel Xeon).", "r²SCAN+rVV10 single point on a slab, with a search for lower electronic states, 2 runs (112 to 137 atoms): 153 to 246 s each on 16 vCPUs (AMD EPYC, Intel Xeon).", "optB88-vdW single point on a slab, with a search for lower electronic states, 2 runs (112 to 137 atoms): 37 to 55 s each on 16 vCPUs (AMD EPYC).", "RPBE single point on a slab, with a search for lower electronic states, 2 runs (112 to 137 atoms): 37 to 47 s each on 16 vCPUs (AMD EPYC, Intel Xeon).", "rev-vdW-DF2 force constants of an adsorbate by finite differences in the DFT code, 5 runs (137 atoms): 822 to 1,951 s each on 16 vCPUs (AMD EPYC, Intel Xeon)."]}